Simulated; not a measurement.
{"formula": "Fe15Ni", "space_group": "Pm-3m", "property": "electric field gradients and quadrupole couplings", "method": {"name": "r²SCAN", "program": "dft", "known_error": "In our tests on 74 crystals, none a known magnet or with a U, 83 quadrupole couplings lay typically 10% from the measured ones, but small ones can be far off, and in four salts with nearly degenerate d orbitals Fe's Mössbauer splittings were mostly 1.6 to 3 times too large."}, "notes": ["The gradients are for atoms at rest. Vzz is the tensor's principal value of largest size. A site's number counts its element's sites in the structure's order.", "The gradients are those of the magnetic state, whose order, uneven filling of the orbitals or slight distortion can give a site a gradient or an asymmetry that the structure's symmetry forbids. Where it makes a site's atoms differ, the largest is given.", "The remaining notes are on the crystal's structure and ground state.", "r²SCAN can give a metal moments that are too large, or that the real one lacks, and can choose the wrong order."], "structure": {"cell": {"a": 5.709}, "sites": [["Fe", "1a", 0, 0, 0], ["Fe", "3c", 0, 0.5, 0.5], ["Fe", "3d", 0.5, 0, 0], ["Fe", "8g", 0.2505, 0.2505, 0.2505], ["Ni", "1b", 0.5, 0.5, 0.5]], "relaxed_in": "r²SCAN", "starting_structure": "a guess, made by putting other elements into another crystal's structure, and relaxing or resizing it with learned potentials"}, "values": {"sites": {"Fe1": {"Vzz_1e21_V_per_m2": 0.0}, "Fe2": {"Vzz_1e21_V_per_m2": 2.52, "asymmetry": 0.0, "Vzz_axis": "along ⟨100⟩"}, "Fe3": {"Vzz_1e21_V_per_m2": 0.63, "asymmetry": 0.0, "Vzz_axis": "along ⟨100⟩"}, "Fe4": {"Vzz_1e21_V_per_m2": 1.94, "asymmetry": 0.0, "Vzz_axis": "along ⟨111⟩ (along its bonds to Fe and Ni)"}, "Ni": {"Vzz_1e21_V_per_m2": 0.0}}}, "ground_state": {"method": "r²SCAN", "program": "dft", "energy_above_hull_meV_per_atom": 0, "magnetic_order": "ferromagnetic"}, "notes_on_the_results": {"notes": ["By Löwdin's projections, Fe2's d orbitals hold 6.83 electrons, and dxy + dx²−y² − (dxz + dyz)/2 − dz² is +0.02, with z along the axis of Vzz; Fe3's d orbitals hold 6.78 electrons, and dxy + dx²−y² − (dxz + dyz)/2 − dz² is +0.01, with z along the axis of Vzz; Fe4's d orbitals hold 6.75 electrons, and dxy + dx²−y² − (dxz + dyz)/2 − dz² is +0.08, with z along the axis of Vzz. These counts move charge from anions to cations, so they compare only between sites with like neighbours, and to about 0.03 electron. A positive imbalance makes Vzz more positive, but uneven p orbitals, which aren't counted, often outweigh it."]}, "run_times": {"this_property": ["r²SCAN single point with electric field gradients (16 atoms, 11×11×11 k-mesh, spin-polarised): 39 s on 16 vCPUs (AMD EPYC).", "r²SCAN single point with electric field gradients (16 atoms, 500 k-points, spin-polarised): 65 s on 4 vCPUs (AMD EPYC).", "r²SCAN single point (16 atoms, 1,372 k-points, spin-polarised): 57 s on 16 vCPUs (AMD EPYC).", "Together these used 30 vCPU-minutes."]}}